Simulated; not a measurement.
{"formula": "Sr3Mn2TaO9", "space_group": "P-3m1", "property": "relaxed structure and formation energy", "method": {"name": "r²SCAN+U (U = 1.7 eV on Mn)", "program": "dft", "known_error": "On oxides and halides with a U in our tests, it missed measured formation enthalpies by 0.03 eV per atom and volumes by 1% on average. Its competing phases and elements may have used one too. Put on one zero, their energies agreed within 0.13 meV per atom in nine of ten, but about one magnetic run in fifty ended in another state."}, "notes": ["A learned potential took the relaxation's first steps, and DFT finished it. No distortion of lower symmetry was looked for, except any that an order of spins or orbitals brings, so the crystal may be unstable against one.", "The values with spin–orbit coupling rest on a further run, with no atom moved and the spins started along c. All the others leave it out.", "The hull is built from a list of measured and predicted phases of these elements, in the same method. Most of those were relaxed by a learned potential and then loosely by DFT, which in a few left the potential's cell as it was.", "The energies of the metals with a U, and of O₂, F₂ and Cl₂, each have a shift that is fitted to measured formation enthalpies.", "A label such as Sr1 counts that element's sites, in the structure's order.", "The formation energy is relative to fcc Sr (ferromagnetic in r²SCAN, unlike the real metal; the moments lower that metal by about 8 meV per Sr atom), Mn's fitted energy, bcc Ta and O₂'s fitted energy.", "Our list of phases has no other structure of this formula, so none was compared.", "Its gap is called direct or indirect in the zone of the magnetic cell, which is twice as large as the crystal's primitive cell and folds its bands.", "In our tests on oxides, the gap in r²SCAN with a U missed measured ones by 0.5 eV on average, and was about as often too wide as too narrow.", "r²SCAN+U can choose the wrong magnetic order, or give one to a crystal that really has none."], "structure": {"cell": {"a": 5.527, "c": 6.793}, "sites": [["Sr", "1a", 0, 0, 0], ["Sr", "2d", "1/3", "2/3", 0.3197], ["Mn", "2d", "1/3", "2/3", 0.8409], ["Ta", "1b", 0, 0, 0.5], ["O", "3e", 0.5, 0, 0], ["O", "6i", 0.1676, 0.8324, 0.6683]], "relaxed_in": "r²SCAN+U (U = 1.7 eV on Mn)", "before_relaxation": {"source": "a calculated one from the Alexandria database", "space_group": "P-3m1", "cell": {"a": 5.6, "c": 6.876}, "sites": [["Sr", "1a", 0, 0, 0], ["Sr", "2d", "1/3", "2/3", 0.3166], ["Mn", "2d", "1/3", "2/3", 0.8385], ["Ta", "1b", 0, 0, 0.5], ["O", "3e", 0.5, 0, 0], ["O", "6i", 0.1668, 0.8332, 0.6675]]}}, "values": {"formation_energy_eV_per_atom": -2.912, "energy_above_hull_meV_per_atom": 0, "band_gap_eV": 0.87, "gap_is_direct": false, "least_direct_gap_eV": 0.88, "density_g_per_cm3": 6.45, "volume_Å3_per_atom": 11.98, "magnetic_order": "antiferromagnetic", "kind_of_order_is_decided_in_this_method": true, "net_moment_μB_per_formula_unit": 0.0, "formation_energy_with_spin_orbit_eV_per_atom": -2.911, "band_gap_with_spin_orbit_eV": 0.87, "dimensions_of_bonding": 3, "is_polar": false, "nearest_neighbours_Å": {"Mn–O": 1.93, "Ta–O": 1.97, "Sr–O": 2.7}, "neighbours": {"Sr1": "12 O (6 at 2.76 and 6 at 2.77 Å) [SrO₁₂ cuboctahedron]", "Sr2": "12 O (3 at 2.70, 6 at 2.76 and 3 at 2.85 Å) [SrO₁₂ cuboctahedron]", "Mn": "6 O (3 at 1.93 and 3 at 1.97 Å) [MnO₆ octahedron]", "Ta": "6 O at 1.97 Å [TaO₆ octahedron]", "O1": "2 Mn at 1.93 Å (180° apart) and 4 Sr (2 at 2.70 and 2 at 2.76 Å)", "O2": "1 Ta at 1.97 Å, 1 Mn at 1.97 Å (Ta–O–Mn 179°) and 4 Sr (2 at 2.76, 1 at 2.77 and 1 at 2.85 Å)"}, "shortest_distances_of_other_pairs_Å": {"Sr–Mn": 3.25, "Sr–Ta": 3.4, "Mn–Mn": 3.85, "Sr–Sr": 3.86, "Mn–Ta": 3.94}, "lowest_mixture_of_other_formulas": [{"formula": "Sr2MnTaO6", "space_group": "P2_1/c", "share_of_atoms": 0.667, "formation_energy_eV_per_atom": -3.093, "structure_is_from": "OQMD"}, {"formula": "SrMnO3", "space_group": "C222_1", "share_of_atoms": 0.333, "formation_energy_eV_per_atom": -2.551, "structure_is_from": "the Materials Project"}], "energy_above_that_mixture_meV_per_atom": 0}, "notes_on_the_results": {"notes": ["Through its 12 O, Sr1 shares faces with 6 Sr, 6 Mn and 2 Ta, and corners with 12 Sr. Through its 12 O, Sr2 shares faces with 6 Sr, 5 Mn and 3 Ta, and corners with 12 Sr. Through its 6 O, Mn shares faces with 8 Sr, and corners with 3 Mn (Mn–O–Mn 180°) and 3 Ta. Through its 6 O, Ta shares faces with 8 Sr, and corners with 6 Mn.", "The relaxed crystal is itself among the listed phases, one from Alexandria.", "In its magnetic order, a distortion strains the crystal by up to 2.6% and shifts atoms by up to 0.06 Å, which is averaged out in the structure that is given. Before that averaging, Mn has 6 O at 1.90 to 2.08 Å.", "Occupations of the d shells' natural orbitals, out of 1 for each spin, with U = 1.7 eV on Mn: Mn, majority 0.99 × 3, 0.77, 0.43 and minority 0.27, 0.21, 0.13, 0.11 × 2."]}, "run_times": {"relaxation_and_ground_state": ["The learned potential PET-OMat, first guess at the structure, which DFT may not use (15 atoms): 15 s on 4 vCPUs (AMD EPYC).", "r²SCAN+U single point, 8 runs (15 atoms, spin-polarised): from 13 s to 44 s (both of those: 4×4×4 k-mesh) on 4 vCPUs (AMD EPYC), summing to 3.7 min.", "r²SCAN+U single point, 16 runs (spin-polarised): from 12 s (30 atoms, 72 k-points, light settings) to 69 s (30 atoms, 252 k-points) on 16 vCPUs (AMD EPYC), summing to 7.6 min.", "r²SCAN+U search for the lowest filling of the orbitals, 2 runs (spin-polarised, light settings): 8 s (15 atoms, 18 k-points) and 50 s (30 atoms, 8 k-points) on 4 vCPUs (AMD EPYC).", "r²SCAN+U relaxation, 6 runs (spin-polarised): from 19 s (15 atoms, 288 k-points, 6 steps) to 73 s (30 atoms, 120 k-points, 7 steps) on 16 vCPUs (AMD EPYC), summing to 4.8 min.", "r²SCAN+U single point (15 atoms, 144 k-points, spin-polarised, light settings): 41 s on 4 vCPUs (AMD EPYC).", "r²SCAN+U single point (30 atoms, 72 k-points, spin-polarised, light settings): 15 s on 16 vCPUs (AMD EPYC).", "r²SCAN+U relaxation (15 atoms, 288 k-points, spin-polarised, 9 steps): 3.4 min on 16 vCPUs (AMD EPYC).", "r²SCAN+U single point with band energies, 3 runs (30 atoms, spin-polarised): from 16 s (36 k-points, bands at 12 k-points) to 62 s (120 k-points, bands at 135 k-points) on 16 vCPUs (AMD EPYC), summing to 1.9 min.", "r²SCAN+U+SOC single point with band energies (30 atoms, 36 k-points, bands at 12 k-points): 3.1 min on 16 vCPUs (AMD EPYC).", "Together these used 6.0 vCPU-hours."]}}